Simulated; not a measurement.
{"formula": "ScZr2Sb2", "space_group": "P4/mbm", "property": "Mössbauer parameters", "of": {"nucleus": "121Sb"}, "method": {"name": "r²SCAN", "program": "dft", "known_error": "In our tests its isomer shifts missed 16 measured ones by 0.5 mm/s on average, and its quadrupole couplings missed 83 measured ones of various elements, three of them Sb's, by 10% in the median."}, "notes": ["The parameters are for atoms at rest. Velocities are for the γ ray of 37.13 keV. The coupling is eQVzz, for the ground level's tabulated quadrupole moment Q of −543 mb (Stone, IAEA, INDC(NDS)-0833, 2021).", "The isomer shift is against InSb, from the density at the nucleus by a straight line that is fitted to the measured shifts of 16 sites. In our tests that line put InSb itself at +0.47 mm/s, and not at zero. How well it ranks similar crystals hasn't been tested.", "Spin–orbit coupling is left out, which can move the gradients at and beside Sb. In our tests it moved some heavy elements' by next to nothing, and Bi's in Bi₂Se₃ by over half."], "structure": {"cell": {"a": 7.75, "c": 3.83}, "sites": [["Sc", "2a", 0, 0, 0], ["Zr", "4h", 0.1496, 0.6496, 0.5], ["Sb", "4g", 0.3522, 0.8522, 0]], "relaxed_in": "r²SCAN", "starting_structure": "a calculated one from the Alexandria database"}, "values": {"sites": {"Sb": {"isomer_shift_mm_per_s": 1.88, "quadrupole_coupling_mm_per_s": -2.05, "Vzz_1e21_V_per_m2": 4.68, "asymmetry": 0.4, "Vzz_axis": "at right angles to c (towards a neighbouring Sb)"}}}, "ground_state": {"method": "r²SCAN", "program": "dft", "energy_above_hull_meV_per_atom": 83, "magnetic_order": "none"}, "notes_on_the_results": {"notes": ["By Löwdin's projections, Sb's valence shell holds 1.49 s and 3.77 p electrons, of which the p orbital along the axis of Vzz holds 1.20 electrons, and the two across it 1.29 each on average. These counts move charge from anions to cations, so they compare only between sites with like neighbours, and to about 0.03 electron. In our tests an imbalance of under 0.2 electron followed the gradient poorly. In a few test crystals an s electron was worth about −19 mm/s of shift, and a p electron +1."]}, "run_times": {"this_property": ["r²SCAN single point with electric field gradients (10 atoms, 1,782 k-points): 11 s on 16 vCPUs (AMD EPYC).", "r²SCAN single point with electric field gradients (10 atoms, 792 k-points): 30 s on 4 vCPUs (AMD EPYC).", "r²SCAN single point (10 atoms, 400 k-points): 27 s on 4 vCPUs (AMD EPYC).", "Together these used 6.7 vCPU-minutes."]}}